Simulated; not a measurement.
{"formula": "C28H16Br4N4", "space_group": "P-1", "property": "band gap", "method": {"name": "HSE06, without phonons or spin–orbit coupling, but for the values that name the coupling", "program": "dft", "known_error": ""}, "notes": ["Coordinates of k are in the reciprocal axes of the conventional cell."], "structure": {"cell": {"a": 5.988, "b": 10.023, "c": 10.968, "alpha": 68.4, "beta": 85.05, "gamma": 79.41}, "sites": [["C", "2i", 0.0196, 0.3017, 0.0559], ["C", "2i", 0.0924, 0.8286, 0.6755], ["C", "2i", 0.108, 0.1133, 0.7914], ["C", "2i", 0.1234, 0.1241, 0.2761], ["C", "2i", 0.1629, 0.1763, 0.656], ["C", "2i", 0.1806, 0.1903, 0.139], ["C", "2i", 0.186, 0.6553, 0.8941], ["C", "2i", 0.2427, 0.7211, 0.7592], ["C", "2i", 0.2585, 0.0076, 0.8758], ["C", "2i", 0.3642, 0.5496, 0.3313], ["C", "2i", 0.3695, 0.1338, 0.607], ["C", "2i", 0.4557, 0.5165, 0.4452], ["C", "2i", 0.4689, 0.9761, 0.3088], ["C", "2i", 0.4738, 0.9585, 0.8286], ["H", "2i", 0.0569, 0.8493, 0.1728], ["H", "2i", 0.0638, 0.3502, 0.9529], ["H", "2i", 0.0384, 0.2588, 0.5914], ["H", "2i", 0.1343, 0.8821, 0.5725], ["H", "2i", 0.219, 0.9586, 0.9794], ["H", "2i", 0.3085, 0.5704, 0.9581], ["H", "2i", 0.409, 0.6863, 0.7231], ["H", "2i", 0.4144, 0.1796, 0.5038], ["N", "2i", 0.2686, 0.0183, 0.3585], ["N", "2i", 0.3811, 0.1477, 0.0891], ["Br", "2i", 0.1127, 0.4662, 0.317], ["Br", "2i", 0.4789, 0.6738, 0.1721]], "relaxed_in": "r²SCAN+rVV10", "starting_structure": "a measured one from the Crystallography Open Database"}, "values": {"band_gap_eV": 2.63, "gap_type": "indirect", "valence_top_at": "zone-boundary point k = (0, 0.5, 0)", "conduction_bottom_at": "zone-boundary point k = (0.5, 0.5, 0)", "least_direct_gap_eV": 2.77, "least_direct_gap_at": "zone-boundary point k = (0.5, 0.5, 0)", "band_gap_with_spin_orbit_eV": 2.63}, "ground_state": {"method": "r²SCAN+rVV10", "program": "dft", "energy_above_hull_meV_per_atom": 398, "band_gap_eV": 2.0, "magnetic_order": "none"}, "notes_on_the_results": {"notes": ["Spin–orbit coupling doesn't change the gap in r²SCAN on this structure, and so is taken not to change HSE06's.", "The remaining notes are on the crystal's structure and ground state.", "Its volume ends 6% smaller than in the measured structure from which it began. The calculation leaves out thermal and zero-point expansion."]}, "run_times": {"this_property": ["HSE06 single point with band energies (52 atoms, 16 k-points, bands at 4 k-points): 33 s on 32 vCPUs (Intel Xeon).", "r²SCAN single point, 2 runs (52 atoms): 11 s (24 k-points) and 25 s (72 k-points) on 16 vCPUs (Intel Xeon).", "r²SCAN single point with band energies, 2 runs (52 atoms, 24 k-points): 26 s (bands at 81 k-points) and 31 s (bands at 59 k-points) on 16 vCPUs (Intel Xeon).", "r²SCAN+SOC single point with band energies (52 atoms, 24 k-points, with a search for the band edges over many further k-points): 36 s on 16 vCPUs (Intel Xeon).", "Together these used 52 vCPU-minutes.", "Of these, the runs added for a study of the band edges with spin–orbit coupling (methods run: r²SCAN, r²SCAN+SOC) used 34 vCPU-minutes.", "A calculation may also rest on runs that weren't added for it."]}}